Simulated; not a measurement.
{"film": "amorphous In–Ga–Zn oxide (In:Ga:Zn = 2:2:1)", "defect": "one added H", "method": "Plane-wave PAW DFT in VASP 6.6.1, with the potentials In_d, Ga_d_GW, Zn, O and H, at 450 eV, in a periodic amorphous cell of about 72 metal atoms, made self-consistent at the one k-point (¼, ¼, ¼). Each run begins with a rough one in PBEsol, which in a charged cell gives a BRMIX warning, as it starts from neutral atoms. Every run is a single point at a structure that r²SCAN relaxed in our DFT code, in a cell that a learned potential had quenched. A defect's structure is a minimum from a search about one site. It needn't be the lowest there, nor its charge the stable one. The cell has one defect for about 100 O, and a uniform background cancels any charge. Its O are matched to the perfect film's by the least movement, which also names any vacant site, and a distance from the defect is from the nearest of that site and its H. The O K edge is the absorption of X-rays by one O's 1s electron, in the dipole approximation, as the mean of three polarisations. The cell is made self-consistent, without spin, with a whole 1s electron or half of one taken from that O and from the cell, in the meta-GGA r²SCAN or LAK. With that density held, the empty levels are found at four special k-points. A line's energy is its level, plus the cost in total energy of the whole hole in the same functional, plus one constant for each method, which puts crystalline ZnO's highest peak at 537.6 eV, the median of seven published spectra, which span 1.1 eV. Lines are Gaussians, 1 eV wide at half height, and there are no vibrations or excitations of a second electron. Everything is for 528 to 548 eV. The edge is where the cross-section first reaches 0.25 Mb, the mean energy is weighted by it, and a peak is a maximum that stands out by 3% of the highest. An initial-state shift is the depth of r²SCAN's 1s level with no hole, less the mean in the perfect cell. For that, the levels of the half of the atoms that lie furthest from the defect are aligned with the perfect cell's. The O is the hydroxyl's, or at a vacancy the one within 4 Å whose level the vacancy changes most, up or down. It's compared with the O at the same site of the perfect film. A film's spectrum would be the mean over all its O. The initial-state shifts aren't corrected for the charged defect's periodic images or background. In, Ga and Zn count as bonded to O within 2.65, 2.35 and 2.5 Å, and to H within 2.45, 2.2 and 2.25, and H to O within 1.3.", "film's_making": "The film is modelled by 8 cubic, periodic and stoichiometric cells of 168 atoms, with no surface and no hydrogen of their own. A learned potential cooled each from a melt, at 10 K/ps from 1,900 to 700 K, at no pressure. r²SCAN relaxed the cells to zero pressure, though a cube keeps a shear stress of about 1 GPa, and aged them: it put a vacancy (neutral, and +2) or a proton at each O, or a hydride beside each metal atom, relaxed, undid that and relaxed again, and kept any form that was over 0.04 eV lower with no O–O or metal–metal bond. A wider search can still find lower ones. A sputtered or ALD film isn't made so, and its structure may differ.", "known_errors": "At three sites in r²SCAN with a whole hole, a 3×3×3 mesh in place of the four k-points changed the cross-section by 1% on average, and moved the edge and peaks by at most 0.1 eV, though a faint peak can come or go. No larger cell was tried, and no second code has repeated a spectrum.", "lab_check": "Six measured peaks of crystalline β-Ga₂O₃, In₂O₃ and Mg(OH)₂ were compared with our nearest ones. On the scale that we had fixed beforehand, from the highest peaks of ZnO and MgO, r²SCAN's with a whole hole were 1.0 eV off on average, or 30% of the peaks' spacing, which misses our bar of 15%. That matched different peaks of MgO, so after seeing the spectra we set the scale here on ZnO alone. On it the miss is 0.5 eV (15%) with a whole hole in either functional, which is no fresh test. Half a hole does as well on the oxides, but gives no separate first peak in the hydroxide. The heights weren't checked, and we found no measured spectrum of a film like these or of a defect.", "series": "O K edges: added H atoms in amorphous In–Ga–Zn oxide (In:Ga:Zn = 2:2:1)", "cell": {"name": "cell 8, site 157", "atoms_with_no_defect": "In28 Ga28 Zn14 O98", "side_Å": 12.98, "film's_density_g/cm³": 5.88}, "charge": "+1", "hydrogen_is": "a hydroxyl", "atoms_within_4_Å_of_the_defect_or_described_below,_by_their_numbers_in_this_cell,_xyz_in_Å": "H 168: 0.00 0.00 0.00; O 127: 0.47 -0.45 0.75; O 158: -1.06 1.05 -1.09; Ga 46: -0.73 -0.21 2.27; Ga 44: 2.33 -0.26 0.57; O 70: -2.22 -0.81 1.37; O 129: -0.47 1.62 2.18; O 74: 2.57 -0.32 -1.27; In 17: -0.68 2.86 0.10; O 105: 0.32 -0.75 -2.90; In 6: -3.01 0.54 -0.17; Ga 32: -1.01 -1.91 -2.28; Ga 49: -0.63 0.99 -2.94; O 157: 1.41 2.82 0.30; O 147: 0.08 -3.09 -1.23; O 165: -2.49 -1.89 -1.16; O 72: 2.72 -2.11 0.70; O 159: 2.86 0.85 1.90; Zn 60: -2.20 -2.85 0.63; O 89: -0.60 -3.16 1.75; In 21: 1.49 2.33 2.44; O 125: -2.74 2.51 0.59; Ga 37: 2.48 0.79 -2.76; In 11: 2.36 -2.52 -1.73; O 83: 1.05 1.89 -3.22", "O": "atom 127", "is": "a hydroxyl's O", "neighbours_(and_how_many_O_each_metal_has)": "Ga at 1.88 Å (4 O), Ga at 1.96 Å (4 O); H at 0.991 Å", "from_the_defect_Å": 0.99, "in_the_perfect_film": "Ga at 1.83 Å (4 O), Ga at 1.84 Å (4 O), In at 2.27 Å (6 O)", "moved_from_there_Å": 0.77, "initial-state_shift_in_r²SCAN_eV": 0.86, "of_which_the_change_from_the_perfect_film_eV": 1.28, "absorption_in_the_perfect_film": {"cross-section_in_Mb_at_every_0.5_eV_from_528_eV": {"r²SCAN, whole hole": "0.00 0.00 0.00 0.00 0.00 0.01 0.04 0.11 0.23 0.41 0.61 0.73 0.78 0.72 0.67 0.77 0.88 0.86 0.77 0.76 0.81 0.87 0.86 0.84 0.75 0.59 0.47 0.42 0.38 0.34 0.36 0.40 0.43 0.43 0.40 0.37 0.33 0.31 0.30 0.34 0.39", "r²SCAN, half a hole": "0.00 0.00 0.00 0.00 0.01 0.03 0.07 0.13 0.22 0.37 0.52 0.63 0.69 0.64 0.70 0.87 0.96 0.88 0.79 0.77 0.85 0.97 1.09 1.13 0.99 0.83 0.73 0.63 0.50 0.43 0.46 0.52 0.52 0.50 0.47 0.42 0.39 0.36 0.37 0.42 0.49", "LAK, whole hole": "0.00 0.00 0.00 0.00 0.00 0.01 0.05 0.12 0.25 0.43 0.60 0.71 0.78 0.75 0.70 0.77 0.86 0.82 0.74 0.72 0.76 0.81 0.80 0.80 0.70 0.56 0.46 0.41 0.37 0.34 0.36 0.40 0.43 0.42 0.39 0.36 0.33 0.31 0.30 0.33 0.39"}, "peaks_in_eV_(and_Mb)": {"r²SCAN, whole hole": "534.0 (0.78), 536.2 (0.90), 538.6 (0.87), 544.1 (0.43)", "r²SCAN, half a hole": "533.9 (0.69), 536.0 (0.96), 539.3 (1.14), 543.7 (0.53)", "LAK, whole hole": "534.1 (0.78), 536.1 (0.87), 538.5 (0.81), 544.1 (0.43)"}, "edge_eV": {"r²SCAN, whole hole": 532.07, "r²SCAN, half a hole": 532.12, "LAK, whole hole": 532.01}, "mean_energy_eV": {"r²SCAN, whole hole": 538.8, "r²SCAN, half a hole": 539.21, "LAK, whole hole": 538.78}}, "absorption_with_the_defect": {"cross-section_in_Mb_at_every_0.5_eV_from_528_eV": {"r²SCAN, whole hole": "0.00 0.00 0.00 0.00 0.00 0.00 0.00 0.00 0.00 0.01 0.04 0.10 0.20 0.34 0.53 0.79 0.92 0.89 1.10 1.34 1.33 1.20 1.17 1.27 1.22 0.94 0.76 0.73 0.65 0.51 0.44 0.43 0.37 0.30 0.29 0.32 0.35 0.35 0.34 0.34 0.34", "r²SCAN, half a hole": "0.00 0.00 0.00 0.00 0.00 0.00 0.00 0.00 0.01 0.03 0.06 0.11 0.18 0.26 0.38 0.56 0.56 0.49 0.65 0.93 1.01 1.02 1.08 1.28 1.58 1.59 1.40 1.22 1.05 0.87 0.77 0.65 0.50 0.42 0.42 0.44 0.43 0.43 0.43 0.42 0.40", "LAK, whole hole": "0.00 0.00 0.00 0.00 0.00 0.00 0.00 0.00 0.00 0.01 0.04 0.09 0.19 0.32 0.50 0.76 0.98 0.96 1.08 1.28 1.29 1.17 1.11 1.19 1.19 0.94 0.75 0.73 0.65 0.52 0.44 0.42 0.38 0.31 0.29 0.30 0.34 0.36 0.34 0.34 0.34"}, "peaks_in_eV_(and_Mb)": {"r²SCAN, whole hole": "537.7 (1.36), 539.7 (1.28)", "r²SCAN, half a hole": "535.7 (0.59), 540.2 (1.63)", "LAK, whole hole": "537.7 (1.30), 539.8 (1.22)"}, "edge_eV": {"r²SCAN, whole hole": 534.18, "r²SCAN, half a hole": 534.45, "LAK, whole hole": 534.25}, "mean_energy_eV": {"r²SCAN, whole hole": 539.72, "r²SCAN, half a hole": 540.59, "LAK, whole hole": 539.74}}, "change_from_the_perfect_film_eV": {"edge": {"r²SCAN, whole hole": 2.11, "r²SCAN, half a hole": 2.34, "LAK, whole hole": 2.24}, "mean energy": {"r²SCAN, whole hole": 0.92, "r²SCAN, half a hole": 1.38, "LAK, whole hole": 0.96}}, "run_times": ["r²SCAN ground state, with core levels and field gradients, in VASP, 2 runs (168 to 169 atoms): 729 to 750 s each on 16 vCPUs (AMD EPYC, Intel Xeon).", "r²SCAN single point with a core hole, and its absorption at that density, in VASP, 2 runs (168 to 169 atoms): 2,623 to 3,063 s each on 16 vCPUs (AMD EPYC, Intel Xeon).", "r²SCAN single point with half a core hole, and its absorption at that density, in VASP, 2 runs (168 to 169 atoms): 2,200 to 2,509 s each on 16 vCPUs (Intel Xeon).", "LAK single point with a core hole, and its absorption at that density, in VASP, 2 runs (168 to 169 atoms): 2,954 to 3,082 s each on 16 vCPUs (AMD EPYC).", "LAK ground state, with core levels and field gradients, in VASP, 2 runs (168 to 169 atoms): 610 to 999 s each on 16 vCPUs (AMD EPYC)."]}